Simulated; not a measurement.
{"material": "amorphous SiO₂/largely crystalline HfO₂ with an oxide layer of 50% V and 50% Zr", "family": "dipole layers between amorphous silica and largely crystalline hafnia", "design": {"dopant": "V", "codopant": "Zr", "share": 50}, "added_cations_1e14_per_cm2": {"V": 3.63, "Zr": 3.63}, "method": "Learned potentials made this structure. NEP89 quenched the two films, and PET-MAD relaxed them, and then, with every mass set to 25 u, melted the middle of the stack at 5000 K, held it at 3200 K for 4.5 ps, cooled it to 1400 K in 9 ps and then to 100 K, and relaxed it. r²SCAN at 500 eV (PAW, Γ point, dipole correction) then relaxed it for up to 12 steps, towards 0.12 eV/Å. Atoms tagged 0 stayed where the potentials put them, and those tagged 2 moved as one body. The undoped stacks' and crystalline oxides' values were calculated beforehand in the DFT code, with the same PAW files. A threshold shift is the vacuum step of a blank, which is the same stack with a layer of HfO₂, less this stack's.", "check_against_measurements": "This method missed its check: for six elements, differences between mean shifts were 0.32 V off, where 0.25 was allowed and predicting no change gives 0.44. That supports a large change's direction, and not its size. The other quantities are unchecked. No measured shift was compared for V. No measured shift was compared for Zr.", "limits": "There is no silicon channel, gate metal or fixed charge, and the layer was put at the interface by hand. The potentials have no explicit long-range electrostatics. PET-MAD's energies favour large dipoles more than r²SCAN's do, so it probably exaggerates differences between layers. The slab's free faces can set its gap. The melt's height is fixed by an assumed volume for each oxide, which the added thickness mostly repeats.", "note": "This is one small glass. Its step scatters from glass to glass by 0.6 to 1.2 V, depending on the layer, so only the mean of many is a prediction. A state's shares are as the DFT code divides it among the atoms, and another division would give other shares.", "zero_of_the_shifts": "The blank only adds HfO₂ to HfO₂, which should shift nothing, yet its vacuum step lies 0.26 ± 0.05 V from that of the stack with no layer, for an unknown cause. So the zero of these shifts is unsure by about that much, and those from the blank were mostly more negative than the measured ones. This layer's mean shift is negative from the blank and positive from the stack with no layer, so the calculation doesn't show which way it moves a threshold.", "threshold_shift_of_all_cells_V": {"mean": -0.211, "standard_error": 0.069, "cells": 127, "mean_from_the_stack_with_no_layer": 0.052}, "r2SCAN": {"vacuum_step_hafnia_less_silica_eV": -0.985, "slab_gap_eV": 1.243, "highest_filled_state_shares": {"Si": 0.0, "O": 0.95, "Hf": 0.05, "Zr": 0.0, "V": 0.0}, "lowest_empty_state_shares": {"Si": 0.0, "O": 0.24, "Hf": 0.01, "Zr": 0.02, "V": 0.73}, "threshold_shift_V": -0.847, "largest_force_left_eV_per_angstrom": 0.099, "dopants": {"V": {"effective_coordination_number": 4.2, "oxygen_bond_angstrom": 1.753, "share_of_its_oxygens_on_Si": 0.28, "share_of_its_oxygens_on_Hf": 0.61}, "Zr": {"effective_coordination_number": 4.64, "oxygen_bond_angstrom": 2.033, "share_of_its_oxygens_on_Si": 0.26, "share_of_its_oxygens_on_Hf": 0.47}}, "Si_O_Si_bridges": 42, "oxygens_on_one_Si": 12, "O_O_bonds": 0}, "structure_from_the_learned_potentials": {"cell_angstrom": [10.5, 10.5, 30.0], "elements": "Si O O O O Si O Si O O O O O O O O Si O O O O Si Si O Si Si Si Si O O O O O O O O O Si O O O Si Si O O O Si O Si Si Si Si O O Si O O O O O O O Si Si O O Si Si O Si O O Hf O O O Hf O O Hf O Hf Hf Hf O O O Hf Hf Hf O O O O O O O O O O O Hf O Hf Hf O O O Hf Hf O Hf O Hf O O O O O Hf Hf O O O O O Hf O O O O Hf Hf O Hf O O O O O O O Hf Hf O O Zr O O O O V V O O O O O O O Zr Zr V O O V O O Zr O", "tags": "11111001100110100000000001110111011111111100100110011011011010110000000121211111112121121212121212212222112111111121222221222111221221112222122211111111111111111111111111", "positions_angstrom": [[1.212, 9.547, 11.604], [6.333, 1.372, 12.53], [7.812, 9.793, 12.887], [1.552, 8.109, 11.016], [4.088, 10.475, 10.692], [8.188, 0.898, 7.063], [1.486, 5.811, 5.414], [3.78, 0.304, 12.241], [6.294, 7.738, 15.461], [5.612, 6.841, 7.411], [10.018, 4.666, 8.674], [8.047, 3.229, 9.823], [0.741, 3.499, 17.22], [2.063, 1.444, 8.034], [8.807, 8.914, 10.548], [3.98, 1.221, 6.086], [5.26, 0.381, 6.656], [0.76, 6.857, 7.73], [5.217, 0.581, 8.257], [10.128, 4.132, 6.167], [8.543, 2.496, 7.39], [6.962, 6.324, 8.209], [1.515, 7.2, 6.324], [6.756, 0.891, 6.251], [4.861, 9.972, 9.365], [1.803, 6.571, 11.472], [9.266, 2.323, 10.444], [7.846, 0.86, 12.562], [9.312, 0.175, 6.089], [3.892, 1.923, 12.418], [8.094, 5.964, 15.337], [3.431, 6.453, 11.711], [3.102, 7.544, 6.537], [10.366, 9.51, 12.47], [4.474, 9.97, 13.464], [2.281, 10.233, 12.63], [6.272, 9.428, 9.975], [9.767, 2.938, 13.305], [1.362, 0.042, 10.355], [10.323, 1.777, 9.35], [6.466, 5.423, 9.47], [5.358, 2.637, 12.411], [1.259, 4.335, 6.128], [4.125, 8.691, 8.672], [1.424, 5.712, 10.113], [7.865, 5.227, 7.344], [2.407, 1.551, 6.404], [8.723, 7.394, 12.752], [9.155, 4.696, 15.558], [0.943, 5.465, 8.551], [9.067, 4.085, 7.423], [7.742, 9.154, 9.365], [8.746, 1.706, 13.588], [0.387, 9.993, 7.953], [8.914, 8.859, 12.157], [8.964, 4.25, 13.926], [1.448, 0.438, 5.708], [10.012, 3.068, 11.701], [5.646, 3.469, 11.057], [7.754, 7.709, 8.642], [8.495, 1.05, 11.09], [8.077, 10.421, 8.408], [6.96, 4.26, 10.472], [4.072, 6.431, 13.186], [0.643, 8.482, 5.771], [5.111, 9.277, 6.332], [0.287, 9.986, 6.33], [4.492, 8.036, 7.215], [2.027, 2.975, 5.67], [0.948, 0.635, 8.955], [1.867, 4.512, 7.631], [0.608, 2.762, 14.169], [8.578, 9.696, 23.047], [6.284, 7.264, 17.91], [4.697, 9.689, 24.533], [2.547, 2.007, 17.836], [9.669, 0.954, 20.267], [5.929, 1.689, 17.002], [5.65, 6.351, 13.055], [2.063, 6.443, 18.426], [10.352, 0.611, 15.971], [7.327, 5.852, 19.119], [0.743, 0.934, 24.144], [1.581, 6.618, 15.054], [7.463, 0.947, 22.764], [8.959, 6.333, 20.664], [5.345, 5.216, 15.981], [5.994, 0.942, 24.158], [2.348, 9.614, 19.339], [3.335, 6.18, 23.053], [3.73, 7.812, 18.634], [1.888, 9.682, 24.572], [4.12, 0.261, 18.799], [4.697, 6.184, 24.535], [6.067, 9.464, 20.414], [1.889, 6.179, 24.572], [6.478, 1.922, 19.787], [7.142, 6.196, 24.586], [1.892, 2.681, 24.571], [6.067, 6.264, 20.61], [4.747, 4.44, 22.57], [0.745, 7.933, 24.149], [4.743, 0.937, 22.572], [0.744, 4.432, 24.148], [4.569, 4.483, 20.332], [1.353, 7.829, 19.749], [4.7, 2.692, 24.527], [8.731, 8.632, 15.939], [9.947, 8.216, 20.343], [4.903, 7.912, 20.483], [3.884, 2.665, 20.87], [5.153, 0.757, 20.493], [3.51, 6.154, 20.885], [9.904, 4.338, 20.431], [9.99, 0.946, 22.56], [5.956, 4.382, 18.808], [9.994, 7.941, 22.565], [4.747, 7.932, 22.575], [9.947, 9.696, 24.518], [5.994, 4.442, 24.16], [8.58, 6.196, 23.053], [8.48, 4.209, 19.094], [7.465, 7.944, 22.767], [7.143, 2.693, 24.58], [7.14, 9.693, 24.577], [8.788, 9.74, 20.97], [7.396, 2.629, 18.114], [4.166, 9.385, 16.154], [2.216, 0.932, 22.756], [9.948, 6.19, 24.526], [8.907, 2.661, 21.047], [8.578, 2.696, 23.049], [3.333, 9.683, 23.054], [0.824, 10.318, 20.323], [4.151, 0.979, 16.949], [0.137, 5.328, 15.525], [9.992, 4.444, 22.564], [2.221, 7.931, 22.763], [7.465, 4.449, 22.769], [2.217, 4.432, 22.758], [0.752, 5.168, 19.233], [9.951, 2.692, 24.52], [5.996, 7.939, 24.162], [3.333, 2.684, 23.05], [0.716, 2.691, 19.886], [1.192, 6.37, 12.968], [4.715, 7.333, 16.631], [2.774, 0.677, 15.199], [3.71, 2.938, 15.812], [8.497, 3.613, 16.504], [8.866, 1.39, 18.532], [7.733, 7.408, 16.446], [1.714, 3.332, 18.584], [8.618, 6.627, 17.725], [0.901, 7.363, 16.975], [3.554, 9.562, 20.985], [9.655, 9.034, 18.588], [7.737, 4.903, 11.698], [3.091, 4.508, 18.781], [3.596, 7.539, 14.294], [7.555, 5.958, 13.297], [1.164, 1.928, 15.889], [4.518, 4.162, 15.018], [3.395, 5.11, 14.008], [5.613, 3.554, 13.742], [3.16, 9.549, 14.69], [1.794, 10.05, 17.508], [2.99, 6.189, 16.531], [0.049, 9.266, 16.855], [1.585, 8.765, 14.928]]}, "structure_after_r2SCAN": {"cell_angstrom": [10.5, 10.5, 30.0], "elements": "Si O O O O Si O Si O O O O O O O O Si O O O O Si Si O Si Si Si Si O O O O O O O O O Si O O O Si Si O O O Si O Si Si Si Si O O Si O O O O O O O Si Si O O Si Si O Si O O Hf O O O Hf O O Hf O Hf Hf Hf O O O Hf Hf Hf O O O O O O O O O O O Hf O Hf Hf O O O Hf Hf O Hf O Hf O O O O O Hf Hf O O O O O Hf O O O O Hf Hf O Hf O O O O O O O Hf Hf O O Zr O O O O V V O O O O O O O Zr Zr V O O V O O Zr O", "tags": "11111001100110100000000001110111011111111100100110011011011010110000000121211111112121121212121212212222112111111121222221222111221221112222122211111111111111111111111111", "positions_angstrom": [[1.303, 9.563, 11.608], [6.479, 1.394, 12.616], [7.922, 9.778, 12.895], [1.752, 8.16, 11.005], [4.064, 10.556, 10.628], [8.188, 0.898, 7.063], [1.486, 5.811, 5.414], [3.825, 0.366, 12.182], [6.727, 7.606, 15.228], [5.612, 6.841, 7.411], [10.018, 4.666, 8.674], [8.139, 3.245, 9.808], [1.154, 3.405, 17.151], [2.063, 1.444, 8.034], [8.824, 8.925, 10.537], [3.98, 1.221, 6.086], [5.26, 0.381, 6.656], [0.76, 6.857, 7.73], [5.217, 0.581, 8.257], [10.128, 4.132, 6.167], [8.543, 2.496, 7.39], [6.962, 6.324, 8.209], [1.515, 7.2, 6.324], [6.756, 0.891, 6.251], [4.861, 9.972, 9.365], [1.942, 6.598, 11.416], [9.332, 2.312, 10.425], [7.984, 0.849, 12.584], [9.312, 0.175, 6.089], [4.026, 1.961, 12.428], [8.499, 5.89, 15.266], [3.573, 6.422, 11.573], [3.102, 7.544, 6.537], [10.454, 9.438, 12.452], [4.62, 9.944, 13.27], [2.339, 10.327, 12.621], [6.269, 9.429, 9.985], [10.022, 2.842, 13.256], [1.347, 0.072, 10.366], [10.324, 1.774, 9.279], [6.539, 5.44, 9.506], [5.505, 2.637, 12.376], [1.259, 4.335, 6.128], [4.125, 8.691, 8.672], [1.455, 5.746, 10.092], [7.865, 5.227, 7.344], [2.407, 1.551, 6.404], [8.804, 7.34, 12.687], [9.577, 4.635, 15.434], [0.943, 5.465, 8.551], [9.067, 4.085, 7.423], [7.743, 9.154, 9.367], [8.955, 1.657, 13.573], [0.387, 9.993, 7.953], [8.986, 8.824, 12.14], [9.308, 4.207, 13.834], [1.448, 0.438, 5.708], [10.196, 2.977, 11.644], [5.752, 3.415, 10.991], [7.754, 7.709, 8.642], [8.547, 1.054, 11.079], [8.077, 10.421, 8.408], [7.058, 4.263, 10.479], [4.271, 6.447, 13.019], [0.643, 8.482, 5.771], [5.111, 9.277, 6.332], [0.287, 9.986, 6.33], [4.492, 8.036, 7.215], [2.027, 2.975, 5.67], [0.948, 0.635, 8.955], [1.867, 4.512, 7.631], [0.874, 2.625, 14.107], [9.078, 9.72, 22.907], [6.764, 7.286, 17.725], [5.198, 9.713, 24.393], [3.028, 2.004, 17.755], [10.17, 0.973, 20.174], [6.396, 1.684, 16.864], [5.834, 6.354, 12.847], [2.575, 6.409, 18.328], [10.622, 0.527, 15.878], [7.813, 5.861, 18.984], [1.244, 0.958, 24.004], [1.958, 6.581, 14.975], [7.963, 0.971, 22.624], [9.463, 6.339, 20.52], [5.788, 5.231, 15.826], [6.495, 0.966, 24.017], [2.832, 9.59, 19.179], [3.835, 6.204, 22.913], [4.214, 7.841, 18.482], [2.389, 9.706, 24.431], [4.582, 0.259, 18.632], [5.198, 6.207, 24.394], [6.535, 9.495, 20.258], [2.39, 6.203, 24.431], [6.918, 1.973, 19.668], [7.643, 6.219, 24.445], [2.393, 2.704, 24.43], [6.563, 6.301, 20.467], [5.248, 4.463, 22.429], [1.246, 7.956, 24.008], [5.244, 0.961, 22.432], [1.245, 4.456, 24.007], [5.062, 4.485, 20.188], [1.846, 7.805, 19.599], [5.201, 2.715, 24.386], [9.163, 8.571, 15.758], [10.469, 8.262, 20.234], [5.394, 7.934, 20.35], [4.346, 2.684, 20.728], [5.606, 0.776, 20.344], [3.993, 6.164, 20.713], [10.378, 4.355, 20.296], [10.491, 0.97, 22.42], [6.442, 4.421, 18.658], [10.495, 7.964, 22.424], [5.248, 7.955, 22.435], [10.448, 9.719, 24.378], [6.494, 4.466, 24.019], [9.081, 6.219, 22.912], [8.955, 4.215, 18.96], [7.966, 7.967, 22.627], [7.644, 2.717, 24.439], [7.64, 9.717, 24.436], [9.266, 9.77, 20.834], [7.885, 2.605, 17.994], [4.57, 9.378, 16.005], [2.717, 0.956, 22.616], [10.449, 6.214, 24.386], [9.382, 2.686, 20.907], [9.079, 2.72, 22.908], [3.834, 9.707, 22.914], [1.262, 10.209, 20.186], [4.619, 1.007, 16.8], [0.556, 5.257, 15.436], [10.492, 4.468, 22.423], [2.721, 7.954, 22.623], [7.965, 4.473, 22.628], [2.717, 4.455, 22.618], [1.261, 5.12, 19.094], [10.451, 2.716, 24.38], [6.496, 7.963, 24.022], [3.833, 2.707, 22.909], [1.212, 2.667, 19.806], [1.401, 6.417, 12.935], [5.173, 7.35, 16.463], [3.141, 0.682, 15.121], [4.137, 2.956, 15.747], [8.951, 3.54, 16.389], [9.345, 1.368, 18.438], [8.177, 7.366, 16.315], [2.185, 3.314, 18.49], [9.096, 6.586, 17.547], [1.362, 7.313, 16.889], [4.019, 9.585, 20.833], [10.016, 8.93, 18.456], [7.84, 4.815, 11.746], [3.593, 4.482, 18.64], [3.877, 7.581, 14.134], [7.684, 5.911, 13.333], [1.46, 1.808, 15.84], [4.794, 4.249, 14.946], [3.611, 5.169, 13.937], [5.812, 3.647, 13.63], [3.466, 9.537, 14.611], [2.126, 10.119, 17.41], [3.472, 6.171, 16.411], [0.438, 9.205, 16.764], [1.912, 8.765, 14.882]]}, "run_times": ["melt and quench of 2 cells with the learned potential PET-MAD, 64 runs (170 atoms): 2,926 to 6,431 s each on 4 vCPUs (AMD EPYC, Intel Xeon).", "r²SCAN relaxation, 128 runs (170 atoms): 110 to 1,240 s each on 16 vCPUs (AMD EPYC, Intel Xeon).", "HSE06 single point, 3 runs (170 atoms): 637 to 2,384 s each on 16 vCPUs (AMD EPYC, Intel Xeon)."]}